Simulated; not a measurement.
{"formula": "TiW7", "space_group": "Im-3m", "property": "Raman spectrum", "method": {"name": "harmonic modes at Γ, from force constants by perturbation theory in r²SCAN", "program": "The DFT code, with our own scripts for the modes and their symmetries", "known_error": "In our tests on 8 metals, half of 23 measured Raman lines were met within 2.1%, but three were 13 to 15% off."}, "notes": ["The k-points can move a metal's low modes far: in our tests a denser mesh raised one by half in one metal, and made a large imaginary one real in another.", "The values leave out spin–orbit coupling."], "structure": {"cell": {"a": 6.325}, "sites": [["Ti", "2a", 0, 0, 0], ["W", "6b", 0, 0.5, 0.5], ["W", "8c", 0.25, 0.25, 0.25]], "relaxed_in": "r²SCAN", "starting_structure": "an ordered model of a disordered alloy, made by putting other elements into a structure from the Materials Project or the Crystallography Open Database and relaxing it with the learned potential PET-OMat"}, "values": {"lines_allowed_by_symmetry": 0, "strongest_line_cm-1": null, "strongest_line_percent_of_area": null, "strongest_line_efficiency_1e-9_per_cm_per_sr": 0, "total_efficiency_1e-9_per_cm_per_sr": 0, "lines": [], "optical_modes_by_where_symmetry_allows_them": {"infrared": "4T1u", "neither Raman nor infrared": "A2u + Eu + 2T2u"}}, "ground_state": {"method": "r²SCAN", "program": "dft", "energy_above_hull_meV_per_atom": 7, "magnetic_order": "none"}, "notes_on_the_results": {"notes": ["There is no first-order Raman line. Weaker scattering by pairs of phonons isn't calculated.", "A separate calculation of its harmonic spectrum, by frozen waves, found no imaginary mode at its own wavevectors.", "The remaining notes are on the crystal's structure and ground state.", "The crystal lies 7 meV per atom above another structure of this formula, one from OQMD in space group P4/mmm."]}, "run_times": {"this_property": ["r²SCAN DFPT Γ-point phonons with their ground state (8 atoms, 9×9×9 k-mesh): 2.6 min on 16 vCPUs (AMD EPYC)."]}}